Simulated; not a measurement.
{"formula": "Ca2ZrSi4O12", "space_group": "P2_1/m", "property": "band gap", "method": {"name": "HSE06, without phonons or spin–orbit coupling, but for the values that name the coupling", "program": "dft"}, "notes": ["Coordinates of k are in the reciprocal axes of the conventional cell."], "structure": {"cell": {"a": 5.328, "b": 13.696, "c": 7.416, "beta": 109.05}, "sites": [["Ca", "2a", 0, 0, 0], ["Ca", "2e", 0.1673, 0.25, 0.3133], ["Zr", "2c", 0, 0, 0.5], ["Si", "4f", 0.4316, 0.6401, 0.8846], ["Si", "4f", 0.4338, 0.6381, 0.3199], ["O", "2e", 0.6302, 0.25, 0.6308], ["O", "2e", 0.6943, 0.25, 0.1919], ["O", "4f", 0.2091, 0.5667, 0.3437], ["O", "4f", 0.2149, 0.5635, 0.7586], ["O", "4f", 0.2654, 0.1193, 0.5448], ["O", "4f", 0.2743, 0.1327, 0.1202], ["O", "4f", 0.4023, 0.6267, 0.0952]], "relaxed_in": "r²SCAN", "starting_structure": "a calculated one from the Materials Project"}, "values": {"band_gap_eV": 6.74, "gap_type": "indirect", "valence_top_at": "zone-boundary point k = (0, 0, 0.5)", "conduction_bottom_at": "Γ", "least_direct_gap_eV": 6.95, "least_direct_gap_at": "Γ", "band_gap_with_spin_orbit_eV": 6.73}, "ground_state": {"method": "r²SCAN", "program": "dft", "energy_above_hull_meV_per_atom": 12, "band_gap_eV": 5.62, "magnetic_order": "none"}, "notes_on_the_results": {"notes": ["The gap with spin–orbit coupling is HSE06's, less the 0.01 eV that the coupling takes from the gap in r²SCAN on this structure."], "on_the_method": {"known_error": "In our tests on 19 crystals other than halides to which it gave over 6 eV, HSE06 missed the measured gap, mostly an edge of absorption, by 0.65 eV on average, and was usually too narrow."}}, "run_times": {"this_property": ["HSE06 single point with band energies (38 atoms, 12 k-points, bands at 2 k-points): 2.5 min on 16 vCPUs (AMD EPYC).", "r²SCAN+SOC single point with band energies (38 atoms, 20 k-points, with a search for the band edges over many further k-points): 17 min on 16 vCPUs (AMD EPYC).", "Together these used 5.1 vCPU-hours.", "Of these, the runs added for a study of the band edges with spin–orbit coupling (methods run: r²SCAN+SOC) used 4.5 vCPU-hours.", "A calculation may also rest on runs that weren't added for it."]}}